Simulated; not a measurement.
{"formula": "Ca3Sn4", "space_group": "Immm", "property": "electric field gradients and quadrupole couplings", "method": {"name": "r²SCAN", "program": "dft", "known_error": "In our tests on 74 crystals, 83 quadrupole couplings of various elements lay typically 10% from the measured ones, and within 25% four times in five, though small ones can be far off."}, "notes": ["The gradients are for atoms at rest. Vzz is the tensor's principal value of largest size. A coupling is the size of eQVzz/h, for the isotope's tabulated quadrupole moment Q (Stone, IAEA, INDC(NDS)-0833, 2021). A site's number counts its element's sites in the structure's order.", "Spin–orbit coupling is left out, which can move the gradients at and beside Sn. In our tests it moved some heavy elements' by next to nothing, and Bi's in Bi₂Se₃ by over half."], "caution": "Some of these results are doubtful; see the notes after them.", "values": {"sites": {"Ca1": {"Vzz_1e21_V_per_m2": -1.12, "asymmetry": 0.13, "Vzz_axis": "along a", "isotope": "43Ca", "quadrupole_coupling_size_MHz": 1.11, "highest_NQR_line_MHz": 0.237}, "Ca2": {"Vzz_1e21_V_per_m2": 0.81, "asymmetry": 0.66, "Vzz_axis": "along c (towards a neighbouring Sn)", "isotope": "43Ca", "quadrupole_coupling_size_MHz": 0.802, "highest_NQR_line_MHz": 0.164}, "Sn1": {"Vzz_1e21_V_per_m2": -14.8, "asymmetry": 0.51}, "Sn2": {"Vzz_1e21_V_per_m2": -18.6, "asymmetry": 0.59}}}, "structure": {"cell": {"a": 4.375, "b": 4.767, "c": 20.573}, "sites": [["Ca", "2a", 0, 0, 0], ["Ca", "4j", 0.5, 0, 0.1819], ["Sn", "4i", 0, 0, 0.4296], ["Sn", "4j", 0.5, 0, 0.3384]], "relaxed_in": "r²SCAN", "starting_structure": "a guess, made by putting other elements into a known structure and scaling its cell"}, "ground_state": {"method": "r²SCAN", "program": "dft", "energy_above_hull_meV_per_atom": 98, "magnetic_order": "none"}, "notes_on_the_results": {"notes": ["At Sn1 and Sn2, a coarser mesh of k-points may change the gradient by up to a quarter, or by 0.04 × 10²¹ V/m² where it is small.", "The remaining notes are on the crystal's structure and ground state.", "The crystal's relaxation moved far from the starting structure.", "Another structure of this formula, one built by analogy with a form of Ca₃Ge₄, in space group P6_3/m, lies 51 meV per atom below the crystal."]}, "run_times": {"this_property": ["r²SCAN single point with electric field gradients, 2 runs (7 atoms): 10 s (1,125 k-points) and 14 s (1,920 k-points) on 16 vCPUs (AMD EPYC)."]}}